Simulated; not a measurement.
{"formula": "MgSnO3", "space_group": "I4/mcm", "property": "phonon spectrum", "method": {"name": "harmonic phonons by finite displacements in r²SCAN", "program": "Our DFT code for the forces and phonopy 4.13 for the interpolation, with our own scripts for the force constants and sums", "known_error": "In our tests of r²SCAN, 11 of 136 crystals with a measured structure had an imaginary mode, and in 7 crystals whose lowest mode was at 20i to 73i cm⁻¹, VASP's lay within 9 cm⁻¹ of it."}, "notes": ["The force constants are from frozen waves at 4 distinct wavevectors, on a superlattice that is at least 10 Å across.", "The LO–TO splitting is from Born charges and ε∞ found by perturbation theory in our DFT code with r²SCAN.", "The optical frequencies at Γ are without the shift of the longitudinal modes.", "The zone's boundary is listed only where a wave doubles the cell.", "The dispersion's lines are in the reciprocal axes of the conventional cell, and run from Γ up to the wave that doubles the primitive cell. A point with * is interpolated, which is least sure for the lowest branches, and can make a real mode imaginary. At ζ = 0 the longitudinal modes have their shift for that direction.", "A negative frequency is an imaginary one.", "Wavevectors q are in the reciprocal axes of the conventional cell.", "The values leave out spin–orbit coupling.", "The remaining notes are on the crystal's structure and ground state.", "The gap of an oxide of Zn, Cd, In or tetravalent Sn in r²SCAN is often half the real one."], "caution": "Some of these results are doubtful; see the notes after them.", "values": {"has_imaginary_modes": true, "most_imaginary_frequency_cm-1": -298, "most_imaginary_at": "Γ", "highest_frequency_cm-1": 963, "optical_frequencies_at_gamma_cm-1": [-298, -298, -195, -195, -95, -76, -76, 125, 217, 217, 232, 232, 237, 301, 322, 322, 341, 384, 384, 449, 518, 539, 593, 648, 648, 876, 878], "highest_longitudinal_frequency_at_gamma_cm-1": 963, "frequencies_at_zone_boundary_cm-1": {"q = (1/2, 1/2, 0)": [-277, -144, -96, -91, -63, 61, 73, 103, 115, 137, 144, 146, 227, 228, 230, 266, 281, 291, 303, 307, 388, 421, 525, 528, 596, 616, 620, 715, 876, 884], "q = (1/2, 0, 1/2)": [-230, -230, -185, -185, -70, -70, 68, 68, 126, 126, 198, 198, 230, 230, 244, 244, 316, 316, 325, 325, 392, 392, 509, 509, 594, 594, 664, 664, 894, 894], "q = (0, 0, 1)": [-207, -207, -197, -197, 38, 105, 105, 116, 116, 152, 152, 171, 226, 231, 263, 263, 264, 321, 321, 360, 360, 446, 449, 517, 540, 649, 649, 712, 875, 919]}, "dispersion_cm-1": {"(ζ, 0, 0)": {"ζ = 0": [-298, -298, -195, -95, -76, -76, 0, 0, 0, 106, 125, 217, 217, 232, 237, 255, 301, 322, 341, 384, 384, 428, 449, 518, 539, 593, 648, 745, 876, 878], "ζ = 1/2*": [-254, -213, -200, -98, -71, -62, 18, 85, 115, 123, 152, 195, 197, 236, 257, 278, 292, 310, 320, 343, 358, 433, 501, 517, 591, 593, 628, 729, 874, 889], "ζ = 1": [-207, -207, -197, -197, 38, 105, 105, 116, 116, 152, 152, 171, 226, 231, 263, 263, 264, 321, 321, 360, 360, 446, 449, 517, 540, 649, 649, 712, 875, 919]}, "(ζ, ζ, 0)": {"ζ = 0": [-298, -298, -195, -95, -76, -76, 0, 0, 0, 106, 125, 217, 217, 232, 237, 255, 301, 322, 341, 384, 384, 428, 449, 518, 539, 593, 648, 745, 876, 878], "ζ = 1/4*": [-289, -228, -177, -102, -77, -66, 57, 82, 96, 108, 169, 188, 200, 220, 253, 277, 291, 300, 304, 364, 385, 408, 501, 532, 557, 604, 637, 731, 875, 880], "ζ = 1/2": [-277, -144, -96, -91, -63, 61, 73, 103, 115, 137, 144, 146, 227, 228, 230, 266, 281, 291, 303, 307, 388, 421, 525, 528, 596, 616, 620, 715, 876, 884]}, "(0, 0, ζ)": {"ζ = 0": [-298, -298, -195, -195, -76, -76, 0, 0, 0, 125, 215, 217, 217, 232, 232, 237, 322, 322, 341, 384, 384, 425, 449, 518, 539, 593, 648, 648, 878, 963], "ζ = 1/2*": [-257, -257, -197, -197, -78, -78, 85, 85, 93, 168, 210, 210, 232, 245, 245, 245, 264, 322, 322, 374, 374, 430, 448, 518, 539, 648, 648, 650, 883, 942], "ζ = 1": [-207, -207, -197, -197, 38, 105, 105, 116, 116, 152, 152, 171, 226, 231, 263, 263, 264, 321, 321, 360, 360, 446, 449, 517, 540, 649, 649, 712, 875, 919]}}, "density_of_states": {"bin_width_cm-1": 50, "percent_of_modes": [1, 5, 7, 7, 8, 8, 9, 5, 3, 2, 6, 2, 6, 2, 2, 0, 0, 5, 1, 0], "percent_imaginary": 19.9}, "mean_frequency_cm-1": null, "zero_point_energy_meV_per_atom": null, "vibrational_entropy_J_per_K_mol_atoms": null, "isochoric_heat_capacity_J_per_K_mol_atoms": null}, "structure": {"cell": {"a": 5.491, "c": 7.815}, "sites": [["Mg", "4b", 0, 0.5, 0.25], ["Sn", "4c", 0, 0, 0], ["O", "4a", 0, 0, 0.25], ["O", "8h", 0.1615, 0.6615, 0]], "relaxed_in": "r²SCAN", "starting_structure": "a guess, made by putting other elements into another crystal's structure, and relaxing or resizing it with learned potentials"}, "ground_state": {"method": "r²SCAN", "program": "our DFT code", "energy_above_hull_meV_per_atom": 369, "magnetic_order": "none"}, "notes_on_the_results": {"notes": ["There are imaginary modes at 4 of the 4 wavevectors that were calculated. The lowest calculated mode is 298i cm⁻¹ at Γ. It has 95% of its kinetic energy on O. O moves furthest. So the crystal would distort at 0 K.", "The sums over the modes don't count as values, since they need every mode to be real. With every imaginary mode, which is 19.9% of all, taken as a real one of the same size, the sums over the zone give a mean frequency of 333 cm⁻¹, a zero-point energy of 61.9 meV per atom, and at 298 K an entropy of 23.2 and a heat capacity of 19.6 J/(K·mol of atoms). The lowest gap in the spectrum runs from 745 to 874 cm⁻¹.", "The remaining notes are on the crystal's structure and ground state.", "Another structure of this formula, one from the Materials Project in space group R-3, lies 360 meV per atom below the crystal."]}, "run_times": {"this_property": ["Our DFT code, r²SCAN single point, 9 runs (10 atoms, 6×6×6 k-mesh): 8 to 22 s each on 4 vCPUs (AMD EPYC), summing to 2.8 min.", "Our DFT code, r²SCAN single point, 17 runs (20 atoms, 108 k-points): 8 to 13 s each on 16 vCPUs (AMD EPYC), summing to 3.0 min.", "Our DFT code, r²SCAN DFPT permittivity and Born charges with their ground state (10 atoms, 5×5×5 k-mesh, further k-points of its own for the field's response): 8 s on 16 vCPUs (AMD EPYC).", "phonopy, phonon spectrum and thermal properties from given force constants (10 atoms): 3 s on 4 vCPUs (Intel Xeon).", "phonopy, phonon density of states from given force constants (10 atoms): 2 s on 4 vCPUs (Intel Xeon).", "phonopy, phonon dispersion from given force constants (10 atoms): 1 s on 4 vCPUs (Intel Xeon).", "Together these used 61 vCPU-minutes."]}}